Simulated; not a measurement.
{"formula": "K3AuBr2", "space_group": "I4/mmm", "property": "effective masses", "method": {"name": "r²SCAN+rVV10 without spin–orbit coupling or phonons, as the bare bands' conductivity masses, averaged over each edge's carriers at 300 K", "program": "The DFT code and BoltzTraP2 26.3.1", "known_error": "We have no test on bands as narrow as its holes', whose masses depend strongly on the functional, and whose real carriers often hop as small polarons, while in our tests the electrons' masses of 12 semiconductors were 8% off HSE06's."}, "notes": ["A carrier's mass is the harmonic mean over directions.", "The distance to the next band is the least at one k-point, among the states within 0.1 eV of the edge.", "Spin–orbit coupling on its heavy atoms can change the masses markedly.", "Values are capped at 50 mₑ. A heavier mass is only rough, and the interpolation's noise can make it far too light.", "Coordinates of k are in the reciprocal axes of the conventional cell.", "The remaining notes are on the crystal's structure and ground state.", "In our tests on compounds of Rh, Ir, Pd, Pt or Au with oxygen or a halogen, the gap in r²SCAN+rVV10 was typically 30 to 50% narrower than HSE06's, which may itself be too wide."], "values": {"electron_mass_mₑ": 0.57, "electron_masses_by_direction_mₑ": {"in the ab plane": 0.38, "along c": "over 50"}, "electron_density_of_states_mass_mₑ": 2.4, "effective_density_of_conduction_states_at_300_K_per_cm3": 9.4e+19, "conduction_bottom_at": "zone-boundary point k = (0.5, 0, 0.5)", "distance_to_the_next_conduction_band_eV": 1.11, "hole_mass_mₑ": 4.7, "hole_masses_by_direction_mₑ": {"in the ab plane": 3.2, "along c": "over 50"}, "hole_density_of_states_mass_mₑ": 10, "effective_density_of_valence_states_at_300_K_per_cm3": 8.4e+20, "valence_top_at": "zone-boundary point k = (0.5, 0.5, 0.5)", "distance_to_the_next_valence_band_eV": 0.88}, "structure": {"cell": {"a": 4.632, "c": 19.678}, "sites": [["K", "2a", 0, 0, 0], ["K", "4e", 0, 0, 0.3323], ["Au", "2b", 0, 0, 0.5], ["Br", "4e", 0, 0, 0.1663]], "relaxed_in": "r²SCAN+rVV10", "starting_structure": "a calculated one from the Alexandria database"}, "ground_state": {"method": "r²SCAN+rVV10", "program": "dft", "energy_above_hull_meV_per_atom": 49, "magnetic_order": "none"}, "notes_on_the_results": {"notes": ["Electrons, whose edge lies at the zone-boundary point k = (0.5, 0, 0.5): 0.38 mₑ in the ab plane and 390 along c, with a harmonic mean of 0.57. Their density-of-states mass, with all bands and valleys, is 2.42 mₑ. At the edge's own wavevector, the next band lies 1.23 eV higher. Among the states within 0.1 eV of the edge, that vertical distance falls to about 1.11 eV.", "Holes, whose edge lies at the zone-boundary point k = (0.5, 0.5, 0.5): 3.18 mₑ in the ab plane and 120 along c, with a harmonic mean of 4.71. Their density-of-states mass, with all bands and valleys, is 10.4 mₑ. At the edge's own wavevector, the next band lies 0.92 eV lower. Among the states within 0.1 eV of the edge, that vertical distance falls to about 0.88 eV."]}, "run_times": {"this_property": ["r²SCAN+rVV10 single point with band energies (6 atoms, 75 k-points, bands at 30 k-points): 8 s on 4 vCPUs (Intel Xeon).", "r²SCAN+rVV10 single point with band energies, 5 runs (6 atoms, 75 k-points): from 6 s (bands at 149 k-points) to 9 s (bands at 320 k-points) on 16 vCPUs, summing to 39 s.", "BoltzTraP2, band interpolation and Boltzmann transport (6 atoms, 2 bands, 596 irreducible k-points): 17 s on 4 vCPUs (AMD EPYC).", "Together these used 12 vCPU-minutes."]}}